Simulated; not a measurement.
{"formula": "NaAl(CO3)(OH)2", "space_group": "Imma", "property": "infrared spectrum", "method": {"name": "r²SCAN, from the harmonic vibrations at Γ and the Born charges", "program": "dft", "known_error": "In our tests of r²SCAN on 200 measured infrared and Raman lines of 41 crystals, half of the frequencies were within 1.6% and nine in ten within 7%, soft ones worst, but no intensity was compared with a measurement."}, "notes": ["By symmetry, the optical modes are 8Ag + 3B1g + 6B2g + 7B3g, seen in Raman spectra alone; 11B1u + 9B2u + 8B3u, seen in infrared spectra alone; and 5Au, seen in neither.", "Only a few kinds of bond are examined in naming a mode's motion, so it may also stretch others.", "The lines are at their harmonic, transverse frequencies. Stability away from Γ wasn't calculated. Intensities are areas, averaged over directions and for a mole of the formula as it's written. A relative one has the largest as 100, and is null where symmetry forbids the line. Brackets give the direction of the field that is absorbed. Only the main shares of the kinetic energy are given.", "Harmonic stretches of bonds to H lie several per cent above the real ones.", "The remaining notes are on the crystal's structure and ground state.", "The gap in r²SCAN is typically 20 to 30% too narrow, by our tests."], "structure": {"cell": {"a": 5.578, "b": 6.729, "c": 10.381}, "sites": [["Na", "4a", 0, 0, 0], ["Al", "4c", 0.25, 0.25, 0.25], ["H", "8h", 0, 0.0503, 0.72], ["C", "4e", 0, 0.25, 0.4982], ["O", "4e", 0, 0.25, 0.6192], ["O", "8h", 0, 0.0676, 0.2246], ["O", "8i", 0.2018, 0.25, 0.4351]], "relaxed_in": "r²SCAN", "starting_structure": "a measured one from the Crystallography Open Database"}, "values": {"infrared_active_lines": 28, "strongest_line_cm-1": 3384, "its_intensity_km_per_mol": 1946, "total_intensity_km_per_mol": 8485, "highest_polar_longitudinal_frequency_cm-1": 3470, "lines": [{"frequency_cm-1": 98, "symmetry": "B2u (∥ b)", "relative_intensity": 1, "raman_active": false, "kinetic_energy": "Na 86%"}, {"frequency_cm-1": 136, "symmetry": "B3g", "relative_intensity": null, "raman_active": true, "kinetic_energy": "O 83%, C 17%", "motion": "shifts CO₃ groups"}, {"frequency_cm-1": 145, "symmetry": "B3u (∥ a)", "relative_intensity": 2, "raman_active": false, "kinetic_energy": "Na 52%, O 37%"}, {"frequency_cm-1": 146, "symmetry": "Au", "relative_intensity": null, "raman_active": false, "kinetic_energy": "Na 91%"}, {"frequency_cm-1": 153, "symmetry": "B2g", "relative_intensity": null, "raman_active": true, "kinetic_energy": "O 88%", "motion": "shifts CO₃ groups"}, {"frequency_cm-1": 171, "symmetry": "B1u (∥ c)", "relative_intensity": 0, "raman_active": false, "kinetic_energy": "Na 93%"}, {"frequency_cm-1": 192, "symmetry": "Au", "relative_intensity": null, "raman_active": false, "kinetic_energy": "O 73%, Al 17%", "motion": "turns CO₃ groups"}, {"frequency_cm-1": 193, "symmetry": "B3u (∥ a)", "relative_intensity": 0, "raman_active": false, "kinetic_energy": "O 51%, Na 27%, Al 20%"}, {"frequency_cm-1": 205, "symmetry": "B2u (∥ b)", "relative_intensity": 3, "raman_active": false, "kinetic_energy": "Na 54%, O 41%"}, {"frequency_cm-1": 206, "symmetry": "B3g", "relative_intensity": null, "raman_active": true, "kinetic_energy": "O 98%", "motion": "turns CO₃ groups"}, {"frequency_cm-1": 223, "symmetry": "B1g", "relative_intensity": null, "raman_active": true, "kinetic_energy": "O 100%", "motion": "turns CO₃ groups"}, {"frequency_cm-1": 237, "symmetry": "B2u (∥ b)", "relative_intensity": 0, "raman_active": false, "kinetic_energy": "O 53%, Na 36%"}, {"frequency_cm-1": 247, "symmetry": "B1u (∥ c)", "relative_intensity": 4, "raman_active": false, "kinetic_energy": "Na 85%"}, {"frequency_cm-1": 267, "symmetry": "Ag", "relative_intensity": null, "raman_active": true, "kinetic_energy": "O 80%, C 20%", "motion": "shifts CO₃ groups"}, {"frequency_cm-1": 277, "symmetry": "B2u (∥ b)", "relative_intensity": 3, "raman_active": false, "kinetic_energy": "O 77%"}, {"frequency_cm-1": 291, "symmetry": "B2g", "relative_intensity": null, "raman_active": true, "kinetic_energy": "O 93%", "motion": "turns CO₃ groups"}, {"frequency_cm-1": 306, "symmetry": "B3u (∥ a)", "relative_intensity": 10, "raman_active": false, "kinetic_energy": "O 46%, Al 45%"}, {"frequency_cm-1": 328, "symmetry": "Au", "relative_intensity": null, "raman_active": false, "kinetic_energy": "Al 56%, O 40%"}, {"frequency_cm-1": 348, "symmetry": "B3u (∥ a)", "relative_intensity": 0, "raman_active": false, "kinetic_energy": "Al 51%, O 45%", "motion": "stretches Al–O"}, {"frequency_cm-1": 361, "symmetry": "B2u (∥ b)", "relative_intensity": 2, "raman_active": false, "kinetic_energy": "O 87%", "motion": "shifts OH groups"}, {"frequency_cm-1": 366, "symmetry": "Ag", "relative_intensity": null, "raman_active": true, "kinetic_energy": "O 94%", "motion": "shifts OH groups"}, {"frequency_cm-1": 391, "symmetry": "B3g", "relative_intensity": null, "raman_active": true, "kinetic_energy": "O 91%", "motion": "shifts OH groups"}, {"frequency_cm-1": 391, "symmetry": "B1g", "relative_intensity": null, "raman_active": true, "kinetic_energy": "O 94%", "motion": "shifts OH groups"}, {"frequency_cm-1": 401, "symmetry": "B1u (∥ c)", "relative_intensity": 3, "raman_active": false, "kinetic_energy": "O 67%, Al 19%"}, {"frequency_cm-1": 452, "symmetry": "B3g", "relative_intensity": null, "raman_active": true, "kinetic_energy": "O 96%", "motion": "shifts OH groups"}, {"frequency_cm-1": 479, "symmetry": "B1u (∥ c)", "relative_intensity": 21, "raman_active": false, "kinetic_energy": "Al 51%, O 48%"}, {"frequency_cm-1": 505, "symmetry": "B1u (∥ c)", "relative_intensity": 3, "raman_active": false, "kinetic_energy": "O 51%, Al 40%"}, {"frequency_cm-1": 519, "symmetry": "B2g", "relative_intensity": null, "raman_active": true, "kinetic_energy": "O 92%", "motion": "shifts OH groups"}, {"frequency_cm-1": 554, "symmetry": "B3u (∥ a)", "relative_intensity": 25, "raman_active": false, "kinetic_energy": "Al 52%, O 44%", "motion": "stretches Al–O"}, {"frequency_cm-1": 555, "symmetry": "Au", "relative_intensity": null, "raman_active": false, "kinetic_energy": "O 71%, Al 24%", "motion": "shifts OH groups"}, {"frequency_cm-1": 596, "symmetry": "Ag", "relative_intensity": null, "raman_active": true, "kinetic_energy": "O 95%", "motion": "shifts OH groups"}, {"frequency_cm-1": 685, "symmetry": "B2u (∥ b)", "relative_intensity": 16, "raman_active": false, "kinetic_energy": "Al 48%, O 45%", "motion": "stretches Al–O"}, {"frequency_cm-1": 688, "symmetry": "B1u (∥ c)", "relative_intensity": 0, "raman_active": false, "kinetic_energy": "Al 61%, O 37%", "motion": "stretches Al–O"}, {"frequency_cm-1": 728, "symmetry": "Ag", "relative_intensity": null, "raman_active": true, "kinetic_energy": "O 94%", "motion": "bends CO₃ groups"}, {"frequency_cm-1": 729, "symmetry": "B1u (∥ c)", "relative_intensity": 0, "raman_active": false, "kinetic_energy": "O 90%", "motion": "bends CO₃ groups"}, {"frequency_cm-1": 745, "symmetry": "B2g", "relative_intensity": null, "raman_active": true, "kinetic_energy": "O 91%", "motion": "bends CO₃ groups"}, {"frequency_cm-1": 752, "symmetry": "B3u (∥ a)", "relative_intensity": 0, "raman_active": false, "kinetic_energy": "O 90%", "motion": "bends CO₃ groups"}, {"frequency_cm-1": 832, "symmetry": "B3g", "relative_intensity": null, "raman_active": true, "kinetic_energy": "C 56%, H 31%", "motion": "bends CO₃ groups"}, {"frequency_cm-1": 836, "symmetry": "B2u (∥ b)", "relative_intensity": 2, "raman_active": false, "kinetic_energy": "C 78%, O 21%", "motion": "bends CO₃ groups"}, {"frequency_cm-1": 901, "symmetry": "B2u (∥ b)", "relative_intensity": 2, "raman_active": false, "kinetic_energy": "H 88%", "motion": "turns OH groups"}, {"frequency_cm-1": 916, "symmetry": "B3g", "relative_intensity": null, "raman_active": true, "kinetic_energy": "H 64%, C 23%", "motion": "turns OH groups"}, {"frequency_cm-1": 955, "symmetry": "B1g", "relative_intensity": null, "raman_active": true, "kinetic_energy": "H 94%", "motion": "turns OH groups"}, {"frequency_cm-1": 970, "symmetry": "B1u (∥ c)", "relative_intensity": 24, "raman_active": false, "kinetic_energy": "H 93%", "motion": "turns OH groups"}, {"frequency_cm-1": 978, "symmetry": "B3u (∥ a)", "relative_intensity": 12, "raman_active": false, "kinetic_energy": "H 93%", "motion": "turns OH groups"}, {"frequency_cm-1": 985, "symmetry": "Ag", "relative_intensity": null, "raman_active": true, "kinetic_energy": "H 96%", "motion": "turns OH groups"}, {"frequency_cm-1": 1054, "symmetry": "Au", "relative_intensity": null, "raman_active": false, "kinetic_energy": "H 90%", "motion": "turns OH groups"}, {"frequency_cm-1": 1085, "symmetry": "B2g", "relative_intensity": null, "raman_active": true, "kinetic_energy": "H 92%", "motion": "turns OH groups"}, {"frequency_cm-1": 1101, "symmetry": "Ag", "relative_intensity": null, "raman_active": true, "kinetic_energy": "O 98%", "motion": "stretches C–O symmetrically"}, {"frequency_cm-1": 1102, "symmetry": "B1u (∥ c)", "relative_intensity": 3, "raman_active": false, "kinetic_energy": "O 97%", "motion": "stretches C–O symmetrically"}, {"frequency_cm-1": 1374, "symmetry": "B2g", "relative_intensity": null, "raman_active": true, "kinetic_energy": "C 72%, O 28%", "motion": "stretches C–O antisymmetrically"}, {"frequency_cm-1": 1404, "symmetry": "B3u (∥ a)", "relative_intensity": 52, "raman_active": false, "kinetic_energy": "C 72%, O 26%", "motion": "stretches C–O antisymmetrically"}, {"frequency_cm-1": 1528, "symmetry": "Ag", "relative_intensity": null, "raman_active": true, "kinetic_energy": "C 71%, O 28%", "motion": "stretches C–O antisymmetrically"}, {"frequency_cm-1": 1550, "symmetry": "B1u (∥ c)", "relative_intensity": 75, "raman_active": false, "kinetic_energy": "C 72%, O 27%", "motion": "stretches C–O antisymmetrically"}, {"frequency_cm-1": 3372, "symmetry": "B3g", "relative_intensity": null, "raman_active": true, "kinetic_energy": "H 94%", "motion": "stretches O–H"}, {"frequency_cm-1": 3384, "symmetry": "B2u (∥ b)", "relative_intensity": 100, "raman_active": false, "kinetic_energy": "H 94%", "motion": "stretches O–H"}, {"frequency_cm-1": 3428, "symmetry": "B1u (∥ c)", "relative_intensity": 68, "raman_active": false, "kinetic_energy": "H 94%", "motion": "stretches O–H"}, {"frequency_cm-1": 3431, "symmetry": "Ag", "relative_intensity": null, "raman_active": true, "kinetic_energy": "H 93%", "motion": "stretches O–H"}]}, "measured": ["The measured highest infrared-active phonon that isn't an LO mode is 3280 cm⁻¹, an O–H stretch, by infrared absorption, on a powder (Estep and Karr, The American Mineralogist, 1968).", "A measured frequency includes anharmonicity, which a harmonic one leaves out, and a mode that the measurement doesn't see can lie higher."], "ground_state": {"method": "r²SCAN", "program": "dft", "energy_above_hull_meV_per_atom": 0, "magnetic_order": "none"}, "notes_on_the_results": {"notes": ["The Born charges, as means over directions and each element's atoms, are 1.10 for Na, 2.84 for Al, 0.65 for H, 2.09 for C and −1.47 for O. A line's dipole needn't follow from the mean Born charges, since their principal values run from 2.44 to 3.55 for Al, from 0.31 to 1.28 for H, from 0.30 to 3.33 for C and from −2.61 to −0.68 for O."]}, "run_times": {"this_property": ["r²SCAN DFPT Γ-point phonons, permittivity and Born charges with their ground state (20 atoms, 48 k-points, further k-points of its own for the field's response): 23 s on 16 vCPUs (Intel Xeon)."]}}